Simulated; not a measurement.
{"formula": "C6H16N6O10Zn", "space_group": "C2/c", "property": "relaxed structure and formation energy", "method": {"name": "r²SCAN+rVV10", "program": "dft", "known_error": "On molecular and organic crystals with hydrogen in our tests, none with a Hubbard U, it put 14 formation energies 0.1 eV per atom below their measured enthalpies, and made volumes 5% too small, on average. Its competing phases and elements may have used any of our builds. Put on one zero, their energies agreed within 0.13 meV per atom in nine of ten, but about one magnetic run in fifty ended in another state."}, "notes": ["A learned potential took the relaxation's first steps, and DFT finished it. No distortion of lower symmetry was looked for, except any that an order of spins or orbitals brings, so the crystal may be unstable against one.", "The hull is built from a list of measured and predicted phases of these elements, in the same method. Most of those were relaxed by a learned potential and then loosely by DFT, which in a few left the potential's cell as it was.", "The formation energy leaves out zero-point energy, which matters with so much hydrogen, and in our tests those of compounds rich in N–H bonds lay 0.06 to 0.19 eV per atom below their measured enthalpies.", "The cohesive energy is relative to free atoms, and not to free molecules.", "An organic compound can lie far above the hull and still keep, since its bonds change only over high barriers.", "The groups are judged by their atoms' distances, and leave out bonds to metals.", "A label such as C1 counts that element's sites, in the structure's order.", "The formation energy is relative to hcp Zn, graphite, O₂ molecules, N₂ molecules and H₂ molecules.", "Our list of phases has no other structure of this formula, so none was compared.", "In a crystal of molecules, the gap in r²SCAN+rVV10 was typically 35 to 45% narrower than by G₀W₀ in our tests."], "values": {"formation_energy_eV_per_atom": -0.807, "energy_above_hull_meV_per_atom": 47, "cohesive_energy_eV_per_atom": 4.46, "band_gap_eV": 3.84, "gap_is_direct": true, "least_direct_gap_eV": 3.84, "density_g_per_cm3": 1.92, "volume_Å3_per_atom": 8.82, "magnetic_order": "none", "covalent_groups_of_non_metals_per_formula_unit": {"C2O4": 2, "CH6N3": 2, "H2O": 2}, "dimensions_of_bonding": 0, "is_polar": false, "nearest_neighbours_Å": {"O–H": 0.98, "N–H": 1.01, "C–O": 1.25, "C–N": 1.33, "Zn–O": 2.08}, "neighbours": {"Zn": "6 O (2 at 2.08, 2 at 2.10 and 2 at 2.11 Å) [ZnO₆ octahedron, angles 79 to 119°]", "C1 and C3": "2 O at 1.25 to 1.26 Å (125 to 126° apart) and 1 C at 1.56 Å", "C2": "3 N (2 at 1.33 and 1 at 1.34 Å)", "O1 and O2": "1 C at 1.26 Å and 1 Zn at 2.08 to 2.11 Å (C–O–Zn 113 to 115°)", "O3": "2 H at 0.98 and 1.00 Å (104° apart) and 1 Zn at 2.10 Å", "O4 and O5": "1 C at 1.25 Å", "N1, N2 and N3": "2 H at 1.01 to 1.02 Å (116 to 120° apart) and 1 C at 1.33 to 1.34 Å", "H1, H2, H3, H4, H6 and H7": "1 N at 1.01 to 1.02 Å, facing 1 O at 1.84 to 1.99 Å (N–H···O 149 to 178°)", "H5 and H8": "1 O at 0.98 to 1.00 Å, facing 1 O at 1.65 to 1.73 Å (O–H···O 162 to 172°)"}, "lowest_mixture_of_other_formulas": [{"formula": "NH4CH2O2N", "space_group": "Ibam", "share_of_atoms": 0.458, "formation_energy_eV_per_atom": -0.731, "structure_is_from": "the Materials Project"}, {"formula": "NH4HCO3", "space_group": "Pccn", "share_of_atoms": 0.321, "formation_energy_eV_per_atom": -0.965, "structure_is_from": "the Materials Project"}, {"formula": "ZnCO3", "space_group": "R-3c", "share_of_atoms": 0.128, "formation_energy_eV_per_atom": -1.623, "structure_is_from": "the Materials Project"}, {"formula": "C", "share_of_atoms": 0.054}, {"formula": "N2", "space_group": "P4_2/mnm", "share_of_atoms": 0.038, "formation_energy_eV_per_atom": -0.047, "structure_is_from": "the Materials Project"}], "energy_above_that_mixture_meV_per_atom": 47}, "structure": {"cell": {"a": 13.465, "b": 10.058, "c": 11.156, "beta": 114.43}, "sites": [["Zn", "4e", 0, 0.1664, 0.25], ["C", "8f", 0.1208, 0.1344, 0.5264], ["C", "8f", 0.1232, 0.3259, 0.8979], ["C", "8f", 0.1257, 0.2853, 0.4979], ["O", "8f", 0.0792, 0.3194, 0.3789], ["O", "8f", 0.0797, 0.0599, 0.4267], ["O", "8f", 0.1332, 0.152, 0.1987], ["O", "8f", 0.1573, 0.0983, 0.6436], ["O", "8f", 0.1744, 0.363, 0.5913], ["N", "8f", 0.1013, 0.3586, 1.0009], ["N", "8f", 0.1313, 0.1993, 0.8695], ["N", "8f", 0.1359, 0.4214, 0.8233], ["H", "8f", 0.1138, 0.2877, 0.071], ["H", "8f", 0.1186, 0.4539, 0.0335], ["H", "8f", 0.1154, 0.1233, 0.919], ["H", "8f", 0.1197, 0.4827, 0.3389], ["H", "8f", 0.1392, 0.0595, 0.1694], ["H", "8f", 0.1417, 0.1753, 0.7867], ["H", "8f", 0.1426, 0.3971, 0.7387], ["H", "8f", 0.2024, 0.1654, 0.2762]], "relaxed_in": "r²SCAN+rVV10", "before_relaxation": {"source": "a calculated one from the Materials Project", "space_group": "C2/c", "cell": {"a": 14.465, "b": 10.157, "c": 11.342, "beta": 115.97}, "sites": [["Zn", "4e", 0, 0.1713, 0.25], ["C", "8f", 0.1198, 0.1328, 0.5261], ["C", "8f", 0.1233, 0.3243, 0.8953], ["C", "8f", 0.1255, 0.2835, 0.5029], ["O", "8f", 0.0797, 0.322, 0.3837], ["O", "8f", 0.0811, 0.0607, 0.4235], ["O", "8f", 0.1286, 0.155, 0.198], ["O", "8f", 0.1531, 0.0929, 0.6425], ["O", "8f", 0.1736, 0.3581, 0.5992], ["N", "8f", 0.0976, 0.3565, 0.9926], ["N", "8f", 0.1331, 0.1988, 0.8684], ["N", "8f", 0.1385, 0.4202, 0.8251], ["H", "8f", 0.1064, 0.2861, 0.0617], ["H", "8f", 0.1119, 0.4516, 0.0254], ["H", "8f", 0.1174, 0.1222, 0.9157], ["H", "8f", 0.1232, 0.4844, 0.3407], ["H", "8f", 0.1341, 0.0625, 0.1681], ["H", "8f", 0.1436, 0.1748, 0.7871], ["H", "8f", 0.1487, 0.3966, 0.7438], ["H", "8f", 0.1971, 0.172, 0.2716]]}}, "notes_on_the_results": {"notes": ["The strongest bonds, judged by their lengths, form separate ZnH₄C₄O₁₀ and CH₆N₃ groups, and the shortest contact between those is O–H at 1.65 Å. That joins two of one kind of part, and not parts of different kinds. Between atoms other than H it is O–O at 2.64 Å.", "The relaxed crystal is itself among the listed phases, one from the Materials Project, and the Materials Project or the COD lists a sample in its space group.", "No moments survive from a start with parallel spins.", "The band gap is direct, at Γ."]}, "run_times": {"relaxation_and_ground_state": ["The learned potential PET-MAD, first guess at the structure, which DFT may not use (78 atoms): 39 s on 4 vCPUs (AMD EPYC).", "r²SCAN+rVV10 single point (78 atoms, 16 k-points, spin-polarised): 18 s on 16 vCPUs (Intel Xeon).", "r²SCAN+rVV10 relaxation, 2 runs (78 atoms): 35 s (16 k-points, 11 steps) and 42 s (60 k-points, 2 steps) on 16 vCPUs (Intel Xeon).", "r²SCAN+rVV10 single point with band energies, 2 runs (78 atoms, 16 k-points): 27 s (bands at 6 k-points) and 60 s (bands at 59 k-points) on 16 vCPUs (Intel Xeon).", "Together these used 51 vCPU-minutes."]}}